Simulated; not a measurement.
{"formula": "Al4CO4", "space_group": "Cmc2_1", "property": "dielectric response", "method": {"name": "r²SCAN perturbation theory, at 0 K", "program": "dft", "known_error": "In our tests against measurements, in r²SCAN, electronic permittivities of main-group and closed-shell compounds were typically 4% too high (65 crystals), and static ones under 20 were 4% off (85, mostly measured at room temperature)."}, "notes": ["The indices and the reflectance, at normal incidence, hold well below the gap and above the vibrations, and the polarisability is by Clausius and Mossotti's relation. A single permittivity is a mean over directions, and the single index and the reflectance follow from the mean electronic permittivity. The principal indices are listed lowest first, and the birefringence is their spread.", "Tensors have x along a and y in the plane of a and b, and a Born tensor is that of the atom at its site's listed position, with a row for each direction of the field. An element's sites are numbered in the structure's order.", "The listed frequencies are harmonic, at Γ and transverse, with each degenerate set given once. Stability away from Γ wasn't calculated.", "The static permittivity is for a cell that keeps its shape, so it leaves out any part from a piezoelectric strain.", "The remaining notes are on the crystal's structure and ground state.", "The gap in r²SCAN is typically 20 to 30% too narrow, by our tests."], "values": {"static_permittivity": 5.94, "electronic_permittivity": 3.14, "ionic_permittivity": 2.79, "refractive_index": 1.77, "principal_refractive_indices": [1.756, 1.779, 1.785], "birefringence": 0.03, "reflectance_below_the_gap": 0.078, "electronic_polarisability_Å3_per_formula_unit": 11.1, "static_permittivity_tensor": [[5.67, 0, 0], [0, 5.85, 0], [0, 0, 6.29]], "electronic_permittivity_tensor": [[3.16, 0, 0], [0, 3.08, 0], [0, 0, 3.19]], "born_charges_e": [{"site": "Al1", "mean": 2.59, "tensor": [[2.31, 0, 0], [0, 2.72, 0.29], [0, 0.43, 2.74]]}, {"site": "Al2", "mean": 2.6, "tensor": [[2.3, 0, 0], [0, 2.85, -0.17], [0, -0.07, 2.64]]}, {"site": "Al3", "mean": 2.43, "tensor": [[2.86, -0.05, -0.37], [-0.06, 1.99, 0.06], [-0.41, 0.04, 2.43]]}, {"site": "C", "mean": -2.05, "tensor": [[-2.01, 0, 0], [0, -1.97, 0.18], [0, 0.03, -2.17]]}, {"site": "O1", "mean": -2.05, "tensor": [[-1.98, 0, 0], [0, -2.09, 0.47], [0, 0.34, -2.07]]}, {"site": "O2", "mean": -1.96, "tensor": [[-2.2, 0, 0], [0, -2.01, 0.52], [0, 0.66, -1.67]]}, {"site": "O3", "mean": -1.99, "tensor": [[-2.07, -0.57, -0.2], [-0.52, -1.74, 0.31], [-0.29, 0.36, -2.17]]}], "infrared_active_frequencies_cm-1": [184, 185, 198, 215, 247, 275, 280, 288, 326, 339, 371, 379, 385, 400, 408, 426, 441, 502, 507, 517, 536, 561, 607, 635, 638, 655, 661, 685, 699, 706, 706, 711, 749, 760, 815, 828, 829, 876, 891, 919], "permittivity_that_each_adds": [0.11, 0.02, 0.02, 0.0, 0.04, 0.02, 0.0, 0.01, 0.04, 0.12, 0.12, 0.0, 0.0, 0.05, 0.1, 0.11, 0.05, 0.03, 0.07, 0.0, 0.09, 0.01, 0.05, 0.12, 0.0, 0.17, 0.37, 0.08, 0.08, 0.31, 0.22, 0.03, 0.05, 0.01, 0.12, 0.01, 0.13, 0.02, 0.0, 0.02], "other_optical_frequencies_cm-1": [158, 196, 221, 295, 367, 515, 528, 615, 665, 707, 828], "highest_polar_longitudinal_frequency_cm-1": 954}, "measured": ["Measured on Al4O4C (orthorhombic): refractive index 2.01 (at 589 nm, greatest principal value).", "Measured on Al4O4C (orthorhombic): refractive index 1.985 (at 589 nm, least principal value)."], "structure": {"cell": {"a": 5.737, "b": 8.538, "c": 9.095}, "sites": [["Al", "4a", 0, 0.0619, 0], ["Al", "4a", 0, 0.3986, 0.0804], ["Al", "8b", 0.2288, 0.3359, 0.7904], ["C", "4a", 0, 0.1952, 0.1747], ["O", "4a", 0, 0.1952, 0.8448], ["O", "4a", 0, 0.4419, 0.7008], ["O", "8b", 0.2449, 0.0652, 0.4661]], "relaxed_in": "r²SCAN", "starting_structure": "a measured one from the Crystallography Open Database"}, "ground_state": {"method": "r²SCAN", "program": "dft", "energy_above_hull_meV_per_atom": 0, "magnetic_order": "none"}, "notes_on_the_results": {"notes": ["Of the 2.79 that the ions add to the mean permittivity, 0.37 comes from the vibration at 661 cm⁻¹ (kinetic energy 76% O and 23% Al) and 0.31 from that at 706 cm⁻¹ (59% C, 21% O and 20% Al). The lowest vibration that adds 0.1 or more is at 184 cm⁻¹ (53% Al and 40% O), and adds 0.11. The polar vibrations' mean frequency, weighted by what each adds and taken over inverse squares, is 450 cm⁻¹.", "The lowest optical vibration's kinetic energy is 54% Al and 41% O, and the highest one's 60% O, 21% Al and 20% C."]}, "run_times": {"this_property": ["r²SCAN DFPT Γ-point phonons, permittivity and Born charges with their ground state (18 atoms, 48 k-points, 192-point k-mesh for the field's response in a reduced basis): 3.9 min on 16 vCPUs (Intel Xeon)."]}}